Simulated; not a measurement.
{"formula": "MgTl", "space_group": "Pm-3m", "property": "optical response and colour of a metal", "method": {"name": "r²SCAN", "program": "dft", "known_error": "In our tests on 21 metals, its reflectance near 633 nm missed the measured one by 4 percentage points in the median, but by 19 to 28 in copper, TiN and AuAl₂, and in an earlier test by 38 in VN."}, "notes": ["The spectrum is that of independent particles, without local fields or spin–orbit coupling. The free electrons' damping isn't calculated, but taken as 0.1 eV. The transitions between bands are smeared by 0.1 eV, and their lifetimes, which would smooth peaks and dips, are left out.", "A reflectance is a flat surface's at normal incidence, and the colour is that of its mirror reflection in daylight. They and ε are means over polarisations. The film is free-standing and has that mean ε, and the sunlight is AM1.5G. The sphere is far smaller than the wavelength, and a value for a range is a mean over photon energy. The dip is the lowest clear local minimum from 390 to 750 nm, and its place is only rough.", "The lowest plasmon is taken as the first energy at which ε₁ rises through zero with an ε₂ under 2, or under 5 if that zero is sharp. The strongest peak of energy loss can lie far higher."], "structure": {"cell": {"a": 3.631}, "sites": [["Mg", "1a", 0, 0, 0], ["Tl", "1b", 0.5, 0.5, 0.5]], "relaxed_in": "r²SCAN", "starting_structure": "a measured one from the Crystallography Open Database"}, "values": {"unscreened_plasma_energy_of_free_electrons_eV": 9.35, "lowest_plasmon_eV": 2.22, "interband_onset_eV": null, "width_of_clear_window_above_plasmon_eV": 0.0, "reflectance_percent": {"450 nm": 75, "550 nm": 28, "633 nm": 93, "650 nm": 94}, "permittivity_at_633_nm": {"ε1": -16, "ε2": 2.5}, "dip_in_reflectance": {"wavelength_nm": 550, "reflectance_percent": 25}, "interband_ε2": {"0.5 eV": 132, "0.75 eV": 30, "1 eV": 11, "1.25 eV": 5.3, "1.5 eV": 3.0, "2 eV": 1.2, "3 eV": 11, "5 eV": 1.4}, "plasmonic_quality_−ε1/ε2_at_633_nm": 6.5, "colour_CIELAB": {"L*": 82, "a*": 35, "b*": -11, "C*": 37}, "sunlight_absorbed_by_an_opaque_piece_percent": 14, "daylight_through_a_10_nm_film_percent": 46, "absorption_of_a_small_sphere_in_water_um2_per_um3": {"400 to 700 nm": 12, "700 to 1350 nm": 0.55}, "mean_interband_ε2_from_800_to_2500_nm": 24}, "ground_state": {"method": "r²SCAN", "program": "dft", "energy_above_hull_meV_per_atom": 12, "magnetic_order": "none"}, "notes_on_the_results": {"notes": ["With the transitions between bands, the lowest plasmon lies at 2.22 eV, where the mean ε₁ rises through zero and ε₂, with the free electrons' part, is 4.0. With such a loss a zero counts only if its width is under a fifth of its energy, and this one's width is 0.09 eV, which depends on the assumed damping.", "Up to 8 eV, the mean ε₂ of the transitions between bands has local peaks of 156 at 0.4 eV and 29 at 2.6 eV. It is already over 1 at 0.3 eV, the lowest energy that is looked at, so no onset is given. It is over 1 at the plasmon, so no clear window, in which it would stay under 1, opens there.", "Between 0.5 and 5 eV, a small sphere of it in water absorbs with its most prominent peak at 2.18 eV, where its cross-section for each volume is 88 μm² per μm³ and ε is −3.4 + 2.7i. By 5 eV that cross-section has risen further, to 140. The sphere's plasmon needs ε₁ near −3.5 and a small ε₂."]}, "run_times": {"this_property": ["r²SCAN single point with independent-particle optics (2 atoms, 1,372 k-points, 15 empty bands): 16 s on 4 vCPUs (AMD EPYC)."]}}